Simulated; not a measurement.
{"formula": "SrAs", "space_group": "P-62m", "property": "point defect", "of": {"defect": "N on As's site", "site": ["As", "2e", 0, 0, 0.298]}, "method": {"name": "HSE06 supercell at one k-point, with the atoms held where r²SCAN+rVV10 left them after a search in PBEsol, and corrected for its size", "program": "VASP 6.6.1, with our DFT code for the band gap and the permittivities, and pydefect 0.10.1 for the correction", "known_error": "This sort of defect wasn't checked systematically, but donors' levels deeper than 0.1 eV were 0.3 eV from measured ones on average, and anion vacancies' 0.5 eV."}, "notes": ["Charges from +2 to −2 were calculated, in a supercell of 48 atoms whose images lie 10.3 Å apart. There, at one mean-value k-point, away from Γ, VASP relaxed 24 defect structures with PBEsol, and then, with r²SCAN+rVV10, the best at each charge that the defect held. A relaxation stops, often at its first step in the second functional, once it is predicted to gain under 4 meV more in the first or 8 meV in the second, and that gain is counted. One that runs out of steps may have up to 50 meV left. The size correction (after Kumagai and Oba) uses a static permittivity of 9.4 to 15.6 by axis. Of two sites it is on the one that is lowest at a charge of 0, by 0.03 eV in PBEsol. Its other charges were started only there, and on another site its levels may differ.", "An electron that might trap itself beside it wasn't sought."], "caution": "Some of these results are doubtful; see the notes after them.", "values": {"stable_charges": null, "transition_levels": null}, "structure": {"cell": {"a": 8.268, "c": 6.188}, "sites": [["Sr", "3f", 0.3116, 0, 0], ["Sr", "3g", 0.646, 0, 0.5], ["As", "2e", 0, 0, 0.298], ["As", "4h", "1/3", "2/3", 0.2076]], "relaxed_in": "r²SCAN+rVV10", "starting_structure": "a calculated one from the Materials Project"}, "ground_state": {"method": "r²SCAN+rVV10", "program": "our DFT code", "energy_above_hull_meV_per_atom": 0, "magnetic_order": "none"}, "notes_on_the_results": {"notes": ["VASP then ran HSE06 on four of the defect's structures and on the perfect cell, with the atoms held. Those are the states that were stable in r²SCAN or might become so, and the hybrid hasn't tested any other charge. The valence-band top is the perfect cell's highest level, moved by r²SCAN's step from its k-point to the true top, and the gap of 0.7 eV is HSE06's by our DFT code.", "Its levels in HSE06 aren't settled, since not every run finished soundly.", "Counting from the valence-band top, the study from r²SCAN+rVV10's energies, in the same gap, has (+1/0) at 0.20 eV. That study's energy at a charge of +1 isn't plain r²SCAN's, whose self-interaction tends to spread a carrier. The trapped hole's energy is taken from its orbital, as calculated in the same structure without that carrier. Not all of that study's levels are settled.", "These further numbers aren't settled. By HSE06's own states, at +1 and 0, (+1/0) lies 0.18 eV above the valence-band top.", "The remaining notes are on the crystal's structure and ground state.", "In r²SCAN+rVV10, a gap as narrow as this crystal's is often half the real one, or less."]}, "run_times": {"this_property": ["Our DFT code, r²SCAN single point, 2 runs (12 atoms): 14 s (36 k-points) and 22 s (150 k-points) on 4 vCPUs (AMD EPYC).", "Our DFT code, r²SCAN single point with band energies (12 atoms, 80 k-points, bands at 64 k-points): 15 s on 16 vCPUs (AMD EPYC).", "Our DFT code, r²SCAN single point with band energies, 3 runs (12 atoms, 80 k-points): from 16 s (bands at 6 k-points) to 21 s (bands at 12 k-points) on 4 vCPUs (AMD EPYC), summing to 54 s.", "Our DFT code, HSE06 single point with band energies (12 atoms, 80 k-points, bands at 1 k-point): 72 s on 16 vCPUs (AMD EPYC).", "Our DFT code, r²SCAN DFPT Γ-point phonons, permittivity and Born charges with their ground state (12 atoms, 80 k-points, 252-point k-mesh for the density and further k-points of its own for the field's response): 2.8 min on 16 vCPUs (AMD EPYC).", "pydefect, finite-size charge corrections, 38 runs: 2 to 4 s each on 4 vCPUs, summing to 94 s.", "Its runs, timed or not, include those on the perfect crystal, and the semilocal search for the defect's structures."]}}